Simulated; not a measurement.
{"formula": "Sc6HfIn5", "space_group": "Immm", "property": "plasma frequency and Fermi velocity", "method": {"name": "r²SCAN", "program": "The DFT code and BoltzTraP2 26.3.1", "known_error": "In our tests on 28 metals, its plasma frequencies missed the measured ones by 13% in the median and were mostly too high, most of all in the magnets Fe and FeSn, at 1.7 and 2.6 times the measured."}, "notes": ["BoltzTraP2 interpolated the bands from 372 irreducible k-points. The sums over the Fermi surface are at 300 K, without spin–orbit coupling. The plasma frequency is Drude's, unscreened. All electrons are taken to have one mean free path λ, which isn't calculated. Correlations that make electrons heavier are left out.", "These are the figures of the magnetic order that is given, and can change much with that order."], "caution": "The crystal's structure or ground state is in some doubt; see the notes after the results.", "structure": {"cell": {"a": 4.614, "b": 8.357, "c": 14.028}, "sites": [["Sc", "4g", 0, 0.2595, 0], ["Sc", "8l", 0, 0.2466, 0.332], ["Hf", "2b", 0, 0.5, 0.5], ["In", "2c", 0.5, 0.5, 0], ["In", "4i", 0, 0, 0.1544], ["In", "4j", 0.5, 0, 0.3291]], "relaxed_in": "r²SCAN", "starting_structure": "a calculated one from the Alexandria database"}, "values": {"plasma_frequency_eV": 1.95, "rms_fermi_velocity_1e5_m_per_s": 2.19, "resistivity_times_mean_free_path_1e-16_ohm_m2": 31.0, "lowest_plasma_frequency_eV": 1.72, "highest_plasma_frequency_eV": 2.27, "resistivity_times_mean_free_path_along_best_axis_1e-16_ohm_m2": 24.2, "resistivity_times_mean_free_path_along_worst_axis_1e-16_ohm_m2": 38.2, "spin_polarisation_of_current_percent": 3}, "ground_state": {"method": "r²SCAN", "program": "dft", "energy_above_hull_meV_per_atom": 58, "magnetic_order": "ferromagnetic"}, "notes_on_the_results": {"notes": ["The plasma frequency is 2.27 eV along a, 1.80 along b and 1.72 along c, with a root mean square of 1.95.", "The resistivity times λ is 24.2 × 10⁻¹⁶ Ω m² along a, 34.4 along b and 38.2 along c, with a harmonic mean of 31.0.", "The mean plasma frequency is 1.40 eV for the majority spin and 1.36 eV for the minority spin, which add in squares. In these sums the two spins have 0.45 and 0.23 states per eV and atom, with root-mean-square velocities of 1.93 and 2.64 × 10⁵ m/s. With one relaxation time, the current's spin polarisation is 3%, in favour of the majority spin.", "The remaining notes are on the crystal's structure and ground state.", "DFT often gives a metal weak moments that the real one lacks, so this one's may not be real."]}, "run_times": {"this_property": ["r²SCAN single point with band energies, 5 runs (12 atoms, 324 k-points, spin-polarised): from 39 s (bands at 58 k-points) to 67 s (bands at 320 k-points) on 16 vCPUs (AMD EPYC), summing to 4.4 min.", "BoltzTraP2, band interpolation and Boltzmann transport, 3 runs (12 atoms, 16 bands): from 4 s (58 irreducible k-points) to 5 s (372 irreducible k-points) on 4 vCPUs (AMD EPYC), summing to 14 s.", "Together these used 71 vCPU-minutes."]}}